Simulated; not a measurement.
{"formula": "C13H9Cl2N5OS2", "space_group": "P-1", "property": "electric field gradients and quadrupole couplings", "method": {"name": "r²SCAN+rVV10", "program": "dft", "known_error": "In our tests on 74 crystals, 83 quadrupole couplings of various elements lay typically 10% from the measured ones, and within 25% four times in five, though small ones can be far off."}, "notes": ["The gradients are for atoms at rest. Vzz is the tensor's principal value of largest size. A coupling is the size of eQVzz/h, for the isotope's tabulated quadrupole moment Q (Stone, IAEA, INDC(NDS)-0833, 2021). A site's number counts its element's sites in the structure's order.", "Our tests had no ²H, and no ¹⁴N in a molecule. Where water or a CH₃, NH₃ or NH₄ group turns, a measured coupling is an average, and can be far smaller.", "The remaining notes are on the crystal's structure and ground state.", "In a crystal of molecules, the gap in r²SCAN+rVV10 was typically 35 to 45% narrower than by G₀W₀ in our tests."], "caution": "Some of these results are doubtful; see the notes after them.", "values": {"sites": {"C1": {"Vzz_1e21_V_per_m2": 3.37, "asymmetry": 0.7}, "C2": {"Vzz_1e21_V_per_m2": -3.69, "asymmetry": 0.46}, "C3": {"Vzz_1e21_V_per_m2": 2.37, "asymmetry": 0.28}, "C4": {"Vzz_1e21_V_per_m2": -2.28, "asymmetry": 0.23}, "C5": {"Vzz_1e21_V_per_m2": -2.57, "asymmetry": 0.3}, "C6": {"Vzz_1e21_V_per_m2": 2.22, "asymmetry": 0.36}, "C7": {"Vzz_1e21_V_per_m2": 3.44, "asymmetry": 0.2}, "C8": {"Vzz_1e21_V_per_m2": -1.96, "asymmetry": 0.68}, "C9": {"Vzz_1e21_V_per_m2": -3.39, "asymmetry": 0.44}, "C10": {"Vzz_1e21_V_per_m2": 1.72, "asymmetry": 0.45}, "C11": {"Vzz_1e21_V_per_m2": -1.35, "asymmetry": 0.16}, "C12": {"Vzz_1e21_V_per_m2": 2.81, "asymmetry": 0.24}, "C13": {"Vzz_1e21_V_per_m2": 4.59, "asymmetry": 0.05}, "H1": {"Vzz_1e21_V_per_m2": 2.84, "asymmetry": 0.08, "isotope": "2H", "quadrupole_coupling_size_MHz": 0.197, "highest_NQR_line_MHz": 0.151}, "H2": {"Vzz_1e21_V_per_m2": 2.71, "asymmetry": 0.05, "isotope": "2H", "quadrupole_coupling_size_MHz": 0.187, "highest_NQR_line_MHz": 0.143}, "H3": {"Vzz_1e21_V_per_m2": 2.63, "asymmetry": 0.07, "isotope": "2H", "quadrupole_coupling_size_MHz": 0.182, "highest_NQR_line_MHz": 0.139}, "H4": {"Vzz_1e21_V_per_m2": 2.8, "asymmetry": 0.1, "isotope": "2H", "quadrupole_coupling_size_MHz": 0.194, "highest_NQR_line_MHz": 0.15}, "H5": {"Vzz_1e21_V_per_m2": 2.82, "asymmetry": 0.08, "isotope": "2H", "quadrupole_coupling_size_MHz": 0.195, "highest_NQR_line_MHz": 0.15}, "H6": {"Vzz_1e21_V_per_m2": 2.62, "asymmetry": 0.09, "isotope": "2H", "quadrupole_coupling_size_MHz": 0.181, "highest_NQR_line_MHz": 0.14}, "H7": {"Vzz_1e21_V_per_m2": 2.74, "asymmetry": 0.07, "isotope": "2H", "quadrupole_coupling_size_MHz": 0.19, "highest_NQR_line_MHz": 0.146}, "H8": {"Vzz_1e21_V_per_m2": 2.9, "asymmetry": 0.09, "isotope": "2H", "quadrupole_coupling_size_MHz": 0.2, "highest_NQR_line_MHz": 0.155}, "H9": {"Vzz_1e21_V_per_m2": 2.7, "asymmetry": 0.05, "isotope": "2H", "quadrupole_coupling_size_MHz": 0.187, "highest_NQR_line_MHz": 0.142}, "O": {"Vzz_1e21_V_per_m2": -17.7, "asymmetry": 0.32, "isotope": "17O", "quadrupole_coupling_size_MHz": 11.0, "highest_NQR_line_MHz": 3.23}, "N1": {"Vzz_1e21_V_per_m2": -6.44, "asymmetry": 0.52, "isotope": "14N", "quadrupole_coupling_size_MHz": 3.18, "highest_NQR_line_MHz": 2.81}, "N2": {"Vzz_1e21_V_per_m2": -9.25, "asymmetry": 0.33, "isotope": "14N", "quadrupole_coupling_size_MHz": 4.57, "highest_NQR_line_MHz": 3.8}, "N3": {"Vzz_1e21_V_per_m2": -8.77, "asymmetry": 0.8, "isotope": "14N", "quadrupole_coupling_size_MHz": 4.33, "highest_NQR_line_MHz": 4.11}, "N4": {"Vzz_1e21_V_per_m2": -8.39, "asymmetry": 0.63, "isotope": "14N", "quadrupole_coupling_size_MHz": 4.15, "highest_NQR_line_MHz": 3.76}, "N5": {"Vzz_1e21_V_per_m2": -7.75, "asymmetry": 0.07, "isotope": "14N", "quadrupole_coupling_size_MHz": 3.83, "highest_NQR_line_MHz": 2.95}, "S1": {"Vzz_1e21_V_per_m2": 15.6, "asymmetry": 0.62, "isotope": "33S", "quadrupole_coupling_size_MHz": 26.1, "highest_NQR_line_MHz": 13.9}, "S2": {"Vzz_1e21_V_per_m2": -24.1, "asymmetry": 0.8, "isotope": "33S", "quadrupole_coupling_size_MHz": 40.4, "highest_NQR_line_MHz": 22.3}, "Cl1": {"Vzz_1e21_V_per_m2": 34.8, "asymmetry": 0.17, "Vzz_axis": "towards a neighbouring C", "isotope": "35Cl", "quadrupole_coupling_size_MHz": 68.7, "highest_NQR_line_MHz": 34.5}, "Cl2": {"Vzz_1e21_V_per_m2": 36.2, "asymmetry": 0.21, "Vzz_axis": "towards a neighbouring C", "isotope": "35Cl", "quadrupole_coupling_size_MHz": 71.5, "highest_NQR_line_MHz": 36.0}}}, "structure": {"cell": {"a": 7.01, "b": 11.388, "c": 11.369, "alpha": 115.74, "beta": 96.7, "gamma": 105.89}, "sites": [["C", "2i", -0.0155, 0.1364, 0.2183], ["C", "2i", 0.0886, 0.3832, 0.7227], ["C", "2i", 0.119, 0.3806, 0.8443], ["C", "2i", 0.1243, 0.0613, 0.2287], ["C", "2i", 0.144, 0.3291, 0.1669], ["C", "2i", 0.1863, 0.5018, 0.7143], ["C", "2i", 0.2527, 0.5004, 0.9596], ["C", "2i", 0.3015, 0.4866, 0.3671], ["C", "2i", 0.3205, 0.6202, 0.8312], ["C", "2i", 0.3584, 0.6219, 0.956], ["C", "2i", 0.3703, 0.9718, 0.2835], ["C", "2i", 0.4809, 0.7519, 0.2155], ["C", "2i", 0.4881, 0.2573, 0.9186], ["H", "2i", 0.0409, 0.2867, 0.8483], ["H", "2i", 0.1144, 0.8603, 0.7139], ["H", "2i", 0.1107, 0.9194, 0.8861], ["H", "2i", 0.0832, 0.2647, 0.0582], ["H", "2i", 0.1592, 0.5012, 0.6184], ["H", "2i", 0.2787, 0.4983, 0.0546], ["H", "2i", 0.323, 0.6963, 0.2083], ["H", "2i", 0.3994, 0.5857, 0.4536], ["H", "2i", 0.4207, 0.2935, 0.7505], ["O", "2i", 0.3385, 0.1743, 0.9202], ["N", "2i", 0.1005, 0.2788, 0.2515], ["N", "2i", 0.1268, 0.9517, 0.125], ["N", "2i", 0.2023, 0.3786, 0.3813], ["N", "2i", 0.266, 0.8997, 0.1551], ["N", "2i", 0.2701, 0.4617, 0.237], ["S", "2i", 0.2992, 0.1109, 0.3783], ["S", "2i", 0.4405, 0.0705, 0.6496], ["Cl", "2i", 0.0768, 0.7664, 0.4225], ["Cl", "2i", 0.4309, 0.7667, 0.816]], "relaxed_in": "r²SCAN+rVV10", "starting_structure": "a measured one from the Crystallography Open Database"}, "ground_state": {"method": "r²SCAN+rVV10", "program": "dft", "energy_above_hull_meV_per_atom": 358, "magnetic_order": "none"}, "notes_on_the_results": {"notes": ["By Löwdin's projections, Cl1's p orbital along the axis of Vzz holds 1.27 electrons, and the two across it 1.93 each on average; Cl2's p orbital along the axis of Vzz holds 1.27 electrons, and the two across it 1.93 each on average. These counts move charge from anions to cations, so they compare only between sites with like neighbours, and to about 0.03 electron. In our tests such counts followed large changes of a gradient, but not always those of about 10%.", "Where the asymmetry is near 1, Vzz's sign and axis say little.", "The remaining notes are on the crystal's structure and ground state.", "Its volume ends 6% smaller than in the measured structure from which it began. The calculation leaves out thermal and zero-point expansion."]}, "run_times": {"this_property": ["r²SCAN+rVV10 single point with electric field gradients (64 atoms, 60 k-points): 48 s on 16 vCPUs (Intel Xeon).", "r²SCAN+rVV10 single point (64 atoms, 60 k-points): 57 s on 16 vCPUs (Intel Xeon).", "Together these used 28 vCPU-minutes."]}}